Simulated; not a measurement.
{"formula": "PaPu2Zn6", "space_group": "R-3m", "property": "plasma frequency and Fermi velocity", "method": {"name": "r²SCAN", "program": "The DFT code and BoltzTraP2 26.3.1", "known_error": "In our tests on 28 metals, its plasma frequencies missed the measured ones by 13% in the median and were mostly too high, most of all in the magnets Fe and FeSn, at 1.7 and 2.6 times the measured."}, "notes": ["BoltzTraP2 interpolated the bands from 2938 irreducible k-points. The sums over the Fermi surface are at 300 K, without spin–orbit coupling. The plasma frequency is Drude's, unscreened. All electrons are taken to have one mean free path λ, which isn't calculated. Correlations that make electrons heavier are left out.", "In reality an actinide's 5f bands are much changed by spin–orbit coupling and by correlation, which are left out, so these figures are only a rough guide wherever those bands reach the Fermi level.", "These are the figures of the magnetic order that is given, and can change much with that order.", "The remaining notes are on the crystal's structure and ground state.", "Few compounds of Pa have been made, so a missing competing phase is likelier than usual.", "A partly filled 5f shell has several states in r²SCAN, and a calculation can end in one that is up to 0.1 eV per atom above the lowest, with another gap and another ranking of the magnetic orders. In our tests, r²SCAN's volumes for metals with moments on uranium, plutonium or americium ran from 6% too small to 15% too large.", "DFT can miss strong correlation in the 5f bands of protactinium and plutonium, so the real states at the Fermi level may be quite different.", "r²SCAN can give a metal moments that are too large, or that the real one lacks, and can choose the wrong order."], "caution": "The crystal's structure or ground state is in some doubt; see the notes after the results.", "structure": {"cell": {"a": 8.141, "c": 8.727}, "sites": [["Pa", "3a", 0, 0, 0], ["Pu", "6c", 0, 0, 0.3249], ["Zn", "18g", 0.3303, 0, 0.5]], "relaxed_in": "r²SCAN", "starting_structure": "a calculated one from the Alexandria database"}, "values": {"plasma_frequency_eV": 2.96, "rms_fermi_velocity_1e5_m_per_s": 3.91, "resistivity_times_mean_free_path_1e-16_ohm_m2": 24.4, "lowest_plasma_frequency_eV": 2.49, "highest_plasma_frequency_eV": 3.72, "resistivity_times_mean_free_path_along_best_axis_1e-16_ohm_m2": 14.8, "resistivity_times_mean_free_path_along_worst_axis_1e-16_ohm_m2": 36.0, "spin_polarisation_of_current_percent": -35}, "ground_state": {"method": "r²SCAN", "program": "dft", "energy_above_hull_meV_per_atom": 0, "magnetic_order": "ferromagnetic"}, "notes_on_the_results": {"notes": ["The plasma frequency is 2.49 eV in the ab plane and 3.72 along c, with a root mean square of 2.96.", "The resistivity times λ is 36.0 × 10⁻¹⁶ Ω m² in the ab plane and 14.8 along c, with a harmonic mean of 24.4.", "The mean plasma frequency is 1.69 eV for the majority spin and 2.43 eV for the minority spin, which add in squares. In these sums the two spins have 0.23 and 0.18 states per eV and atom, with root-mean-square velocities of 2.99 and 4.84 × 10⁵ m/s. With one relaxation time, the current's spin polarisation is 35%, in favour of the minority spin.", "The remaining notes are on the crystal's structure and ground state.", "The ground state's moments on protactinium and plutonium are the spins alone, without the orbital moments that spin–orbit coupling brings. The real moments on protactinium and plutonium, and their order, may be quite different, and in many such metals they vanish.", "Spin–orbit coupling takes the ground state's density of states at the Fermi level from 0.41 to 0.49 per eV per atom."]}, "run_times": {"this_property": ["r²SCAN single point with band energies, 13 runs (9 atoms, 704 k-points, spin-polarised): from 47 s (bands at 72 k-points) to 2.4 min (bands at 734 k-points) on 16 vCPUs, summing to 20 min.", "BoltzTraP2, band interpolation and Boltzmann transport, 5 runs (9 atoms, 14 bands): from 5 s (72 irreducible k-points) to 54 s (2,938 irreducible k-points) on 4 vCPUs (Intel Xeon), summing to 81 s.", "Together these used 5.5 vCPU-hours."]}}